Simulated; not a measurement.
{"formula": "Ru4PtGa5", "space_group": "P4/mmm", "property": "plasma frequency and Fermi velocity", "method": {"name": "r²SCAN", "program": "The DFT code and BoltzTraP2 26.3.1", "known_error": "In our tests on 28 metals, its plasma frequencies missed the measured ones by 13% in the median and were mostly too high, most of all in the magnets Fe and FeSn, at 1.7 and 2.6 times the measured."}, "notes": ["BoltzTraP2 interpolated the bands from 952 irreducible k-points. The sums over the Fermi surface are at 300 K, without spin–orbit coupling. The plasma frequency is Drude's, unscreened. All electrons are taken to have one mean free path λ, which isn't calculated. Correlations that make electrons heavier are left out.", "These are the figures of the magnetic order that is given, and can change much with that order."], "caution": "The crystal's structure or ground state is in some doubt; see the notes after the results.", "values": {"plasma_frequency_eV": 5.66, "rms_fermi_velocity_1e5_m_per_s": 5.06, "resistivity_times_mean_free_path_1e-16_ohm_m2": 9.61, "lowest_plasma_frequency_eV": 4.31, "highest_plasma_frequency_eV": 6.22, "resistivity_times_mean_free_path_along_best_axis_1e-16_ohm_m2": 7.72, "resistivity_times_mean_free_path_along_worst_axis_1e-16_ohm_m2": 18.8, "spin_polarisation_of_current_percent": -1}, "structure": {"cell": {"a": 3.027, "c": 14.947}, "sites": [["Ru", "2g", 0, 0, 0.2003], ["Ru", "2g", 0, 0, 0.4006], ["Pt", "1a", 0, 0, 0], ["Ga", "1d", 0.5, 0.5, 0.5], ["Ga", "2h", 0.5, 0.5, 0.109], ["Ga", "2h", 0.5, 0.5, 0.3027]], "relaxed_in": "r²SCAN", "starting_structure": "a calculated one from the Alexandria database"}, "ground_state": {"method": "r²SCAN", "program": "dft", "energy_above_hull_meV_per_atom": 37, "magnetic_order": "ferromagnetic", "kind_of_order_is_decided_in_this_method": false}, "notes_on_the_results": {"notes": ["The plasma frequency is 6.22 eV in the ab plane and 4.31 along c, with a root mean square of 5.66.", "The resistivity times λ is 7.72 × 10⁻¹⁶ Ω m² in the ab plane and 18.8 along c, with a harmonic mean of 9.61.", "The mean plasma frequency is 3.98 eV for the majority spin and 4.02 eV for the minority spin, which add in squares. In these sums the two spins have 0.29 and 0.37 states per eV and atom, with root-mean-square velocities of 5.39 and 4.79 × 10⁵ m/s. With one relaxation time, the current's spin polarisation is 1%, in favour of the minority spin.", "The remaining notes are on the crystal's structure and ground state.", "The magnetic order is undecided, since the lowest states are too close to rank with confidence. DFT often gives a metal weak moments that the real one lacks, so this one's may not be real."]}, "run_times": {"this_property": ["r²SCAN single point with band energies, 8 runs (10 atoms, 676 k-points, spin-polarised): from 17 s (bands at 70 k-points) to 36 s (bands at 320 k-points) on 16 vCPUs (AMD EPYC), summing to 3.5 min.", "BoltzTraP2, band interpolation and Boltzmann transport, 4 runs (10 atoms, 20 bands): from 16 s (70 irreducible k-points) to 30 s (952 irreducible k-points) on 4 vCPUs (AMD EPYC), summing to 91 s.", "Together these used 63 vCPU-minutes."]}}